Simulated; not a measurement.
{"formula": "Na2FeS2", "space_group": "Ibam", "property": "orbital make-up of the electronic states", "method": {"name": "r²SCAN, with Löwdin's projections of the states", "program": "our DFT code", "known_error": "In our tests on 61 crystals, our DFT code and VASP agreed within 0.05 eV on a centre and 1 point on a share nine times in ten, but another choice of orbitals often changes a share by 10 to 60% of itself, and typically moves a centre by 0.1 eV, or by 0.3 for an early metal's d and 0.7 for a metal's p."}, "notes": ["Our DFT code projects the states on free atoms' orbitals, made orthogonal by Löwdin's method, and our own script averages over energy, so counts and shares are approximate.", "A shell's centre is the mean energy of the middle 80% of its filled states, over all its element's atoms, and its marks are the means around their 10% and 90% points. Its count includes its share of the bonds, so a formally empty shell has one too.", "Energies are from the valence-band top, and states are counted down to −12 eV, or −17 for S 3p. A shell may have gaps between its marks, so its centre is a mean and needn't be a level. Weight in a distant band can pull a mark far out, and the centre too.", "The shares of the highest filled and the lowest empty state are means over any states that are degenerate with them. Those within 0.3 eV can differ, since a flatter band nearby can outweigh that state.", "The rest of the states lies in shells that aren't named, such as most elements' outer s, or in no orbital, as between the atoms. Most metals' empty p shells aren't projected on, so their neighbours' counts and shares take in part of that weight.", "The remaining notes are on the crystal's structure and ground state.", "r²SCAN can choose the wrong magnetic order, or give one to a crystal that really has none.", "r²SCAN puts the magnetic metals Cr, Fe and Co too low in energy beside many of their compounds, so this crystal's energy above the hull may be too high."], "caution": "The crystal's structure or ground state is in some doubt; see the notes after the results.", "values": {"filled_shells": {"Fe 3d": {"electrons_per_atom": 6.4, "centre_eV": -2.96, "lower_mark_eV": -4.8, "upper_mark_eV": -0.3}, "S 3p": {"electrons_per_atom": 5.1, "centre_eV": -3.03, "lower_mark_eV": -4.7, "upper_mark_eV": -1.2}}, "shares_within_0.3_eV_of_the_valence_band_top_percent": {"Fe 3d": 88, "S 3p": 3, "the rest": 9}, "shares_within_0.3_eV_of_the_conduction_band_bottom_percent": {"Fe 3d": 79, "S 3p": 11, "the rest": 9}, "shares_of_the_highest_filled_state_percent": {"Fe 3d": 90, "S 3p": 1, "the rest": 9}, "shares_of_the_lowest_empty_state_percent": {"Fe 3d": 74, "S 3p": 14, "the rest": 12}}, "structure": {"cell": {"a": 6.395, "b": 11.425, "c": 5.563}, "sites": [["Na", "8j", 0.1552, 0.3543, 0], ["Fe", "4a", 0, 0, 0.25], ["S", "8j", 0.2146, 0.1116, 0]], "relaxed_in": "r²SCAN", "starting_structure": "a calculated one from the Open Quantum Materials Database"}, "ground_state": {"method": "r²SCAN", "program": "our DFT code", "energy_above_hull_meV_per_atom": 3, "magnetic_order": "antiferromagnetic"}, "notes_on_the_results": {"notes": ["The remaining notes are on the crystal's structure and ground state.", "Without a U, the gap in r²SCAN of a compound with moments on an open d shell can be several times too narrow."]}, "run_times": {"this_property": ["Our DFT code, r²SCAN single point with density of states (20 atoms, 5×5×5 k-mesh, 11×11×11 k-mesh for the density of states, spin-polarised): 2.9 min on 16 vCPUs (Intel Xeon)."]}}